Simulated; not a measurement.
{"formula": "Ti6Rh5Cu", "space_group": "Immm", "property": "orbital make-up of the electronic states", "method": {"name": "r²SCAN, with Löwdin's projections of the states", "program": "our DFT code", "known_error": "In our tests on 61 crystals, our DFT code and VASP agreed within 0.05 eV on a centre and 1 point on a share nine times in ten, but another choice of orbitals often changes a share by 10 to 60% of itself, and typically moves a centre by 0.1 eV, or by 0.3 for an early metal's d and 0.7 for a metal's p."}, "notes": ["Our DFT code projects the states on free atoms' orbitals, made orthogonal by Löwdin's method, and our own script averages over energy, so counts and shares are approximate.", "A shell's centre is the mean energy of the middle 80% of its filled states, over all its element's atoms, and its marks are the means around their 10% and 90% points. Its count includes its share of the bonds, so a formally empty shell has one too.", "Energies are from the Fermi level, and states are counted down to −12 eV, or −17 for Ti 3d. A shell may have gaps between its marks, so its centre is a mean and needn't be a level. Weight in a distant band can pull a mark far out, and the centre too.", "Densities of states are of both spins, and are converged to about 5%, except beside narrow peaks and in dips. Those at the Fermi level are averaged over about 0.1 eV, so beside a steep edge they take in its tail.", "The rest of the states lies in shells that aren't named, such as most elements' outer s, or in no orbital, as between the atoms. Most metals' empty p shells aren't projected on, so their neighbours' counts and shares take in part of that weight."], "caution": "The crystal's structure or ground state is in some doubt; see the notes after the results.", "values": {"filled_shells": {"Ti 3d": {"electrons_per_atom": 2.8, "centre_eV": -2.48, "lower_mark_eV": -4.8, "upper_mark_eV": -0.3}, "Rh 4d": {"electrons_per_atom": 8.3, "centre_eV": -3.54, "lower_mark_eV": -4.9, "upper_mark_eV": -2.0}, "Cu 3d": {"electrons_per_atom": 9.7, "centre_eV": -3.57, "lower_mark_eV": -4.5, "upper_mark_eV": -2.4}}, "states_at_the_fermi_level_per_eV_per_atom": 0.96, "mean_states_per_eV_per_atom_in_ranges_from_the_fermi_level": {"−1.5 to 0 eV": 0.59, "−0.3 to 0 eV": 0.78, "0 to 0.3 eV": 1.18, "0 to 1.5 eV": 1.5}, "shares_at_the_fermi_level_percent": {"Ti 3d": 68, "Rh 4d": 21, "Cu 3d": 1, "the rest": 10}, "states_at_the_fermi_level_per_eV_per_atom_of_its_element": {"Ti 3d": 1.3, "Rh 4d": 0.48, "Cu 3d": 0.14}}, "structure": {"cell": {"a": 4.184, "b": 6.673, "c": 12.584}, "sites": [["Ti", "4g", 0, 0.2508, 0], ["Ti", "8l", 0, 0.2496, 0.3337], ["Rh", "2b", 0, 0.5, 0.5], ["Rh", "4i", 0, 0, 0.1684], ["Rh", "4j", 0.5, 0, 0.3369], ["Cu", "2c", 0.5, 0.5, 0]], "relaxed_in": "r²SCAN", "starting_structure": "a calculated one from the Alexandria database"}, "ground_state": {"method": "r²SCAN", "program": "our DFT code", "energy_above_hull_meV_per_atom": 40, "magnetic_order": "antiferromagnetic", "kind_of_order_is_decided_in_this_method": false}, "notes_on_the_results": {"notes": ["Within 1.5 eV of the Fermi level the density of states, per eV and atom and averaged over about 0.1 eV, is highest (1.89) at +1.25 eV. Within 1.5 eV of the Fermi level it is lowest (0.41) at −1.20 eV.", "The remaining notes are on the crystal's structure and ground state.", "The magnetic order is undecided, since the lowest states are too close to rank with confidence. Only some starts reach its moments, and DFT often gives such a metal moments that the real one lacks, so this one's may not be real."]}, "run_times": {"this_property": ["Our DFT code, r²SCAN single point with density of states (24 atoms, 162 k-points, 960-point k-mesh for the density of states, spin-polarised): 3.4 min on 16 vCPUs (AMD EPYC)."]}}